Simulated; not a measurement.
{"material": "amorphous Ge₂₉Sb₇Te₆₄", "family": "selector and phase-change alloys", "design": {"base": "Te", "second": "Ge", "second_percent": 29, "third": "Sb", "third_percent": 7, "fourth": null, "fourth_percent": 0}, "nominal_atomic_percent": {"Ge": 29.0, "Sb": 7.0, "Te": 64.0}, "method": "One cell of this glass, which learned potentials quenched from the melt and DFT then relaxed. One cell's values scatter about the glass's. The melts were cooled under a load, which was chosen to bring six trial glasses near their measured densities. So fast a quench leaves more disorder than a real glass has, and the composition may really crystallise or unmix. VASP then calculated the cells in r²SCAN+rVV10 at one k-point, without spin. A cell counts as relaxed if no force is over 0.15 eV/Å. A learned potential proposes how the ions follow a strain or a field, and directions in which it slides are pinned. That can leave one cell's modulus a fifth too high. The moduli are Voigt's averages, an upper bound. Neighbours are counted within 0.4 Å of the sum of their covalent radii but not across four-membered rings, and their means are over the atoms. The mean bond length averages each kind of bond's median. The formation energy is from the elements' crystals and molecules, whose runs had their own cutoff and k-meshes, with no correction. The electrons' responses are plain r²SCAN's. The spectrum is of independent electrons on a finer mesh, with the empty bands raised by HSE06's shift. Tauc's line is fitted where α is 100,000 to 400,000 per cm. The index is at 1550 nm, from that spectrum alone. The index leaves out the defects' absorption, below the Tauc gap or under 0.25 eV in r²SCAN. A nearly gapless cell's index can be a fifth from the others'.", "check_against_measurements": {"summary": "Against measurements on chalcogenide films and glasses, this method's mean error, and its root-mean-square error in a change, were: density 3% low and 4% (32 cases, and 1 with no value); Young's modulus 14% low and 20% (32 cases); index 7% high and 11% (18 cases); dielectric constant κ 4% high and 24% (8 cases, and 2 with no value); Tauc gap 22% low and 29% (27 cases). Over amorphous materials of all sorts, they were 1% high and 2% for 50 bond lengths, and 1% high and 13% for 53 coordination numbers. Between like materials the Tauc gap did no better than predicting no change. There were too few cases to judge dielectric constant κ. No formation energy or thermal conductivity was compared.", "properties": {"density": {"bar": "met", "least_change_taken_as_resolved": "10%"}, "Young's modulus": {"bar": "missed, with an error in a change of 20%, against a bar of 13% and 44% for predicting no change", "least_change_taken_as_resolved": "22%"}, "refractive index": {"bar": "missed, with an error in a change of 11%, against a bar of 3.5% and 22% for predicting no change", "least_change_taken_as_resolved": "13%"}, "mean bond length": {"bar": "missed, with an error in a change of 2.7% among films, against a bar of 2% and 22% for predicting no change", "least_change_taken_as_resolved": "4%"}, "mean coordination number": {"bar": "missed, with an error in a change of 13% (15% among films), against a bar of 10% and 69% for predicting no change", "least_change_taken_as_resolved": "17%"}}, "failed": {"Tauc gap, between like materials": "an error in a change of 29%, against a bar of 9% and 24% for predicting no change"}}, "atoms_in_the_cell": {"Ge": 29, "Sb": 8, "Te": 65}, "density_g_per_cm3": 5.393, "youngs_modulus_gpa": 20.606, "mean_coordination": 2.745, "mean_bond_length_angstrom": 2.716, "formation_energy_ev_per_atom": 0.046, "refractive_index": 4.494, "tauc_gap_ev": 0.551, "bulk_modulus_gpa": 15.905, "shear_modulus_gpa": 8.024, "hse06_gap_between_levels_at_gamma_ev": 0.779, "failures": ["It gave no response to a field. The electrons didn't reach self-consistency."], "structure_from_the_learned_potential": {"cubic_cell_side_angstrom": 15.046, "positions_angstrom": {"Ge": [[8.377, 3.727, 8.786], [2.93, 0.3, 6.671], [5.717, 2.475, 5.973], [2.856, 0.964, 2.797], [6.698, 11.506, 5.226], [12.317, 14.264, 11.396], [12.199, 11.666, 8.792], [12.265, 5.209, 12.429], [4.261, 5.532, 9.294], [3.027, 10.424, 1.292], [0.822, 6.571, 12.566], [5.752, 10.19, 13.288], [7.75, 7.873, 0.971], [10.081, 4.584, 1.854], [6.19, 13.48, 12.656], [12.224, 13.132, 2.176], [11.682, 4.34, 5.325], [1.056, 7.245, 2.734], [5.517, 0.925, 9.353], [6.036, 10.241, 9.014], [2.769, 9.867, 4.946], [12.15, 6.49, 7.893], [14.865, 9.331, 2.193], [13.47, 8.134, 10.801], [1.24, 8.07, 8.504], [10.807, 0.882, 4.128], [7.637, 8.828, 12.368], [9.383, 8.777, 8.824], [3.63, 4.71, 3.013]], "Sb": [[1.427, 14.026, 9.725], [13.979, 14.391, 6.473], [6.802, 2.325, 2.319], [13.54, 1.031, 14.229], [9.796, 13.887, 5.618], [8.647, 1.445, 12.072], [14.84, 3.324, 1.952], [0.945, 13.511, 14.867]], "Te": [[1.258, 8.858, 11.035], [3.332, 5.012, 11.813], [6.519, 3.138, 10.717], [10.472, 6.69, 5.957], [14.938, 6.305, 4.831], [4.271, 11.933, 4.318], [3.568, 12.987, 0.534], [1.65, 2.953, 11.103], [0.345, 10.646, 4.361], [1.793, 3.046, 4.228], [5.35, 0.651, 13.773], [8.134, 12.958, 3.576], [7.222, 8.98, 4.807], [3.796, 2.666, 7.72], [10.383, 2.421, 10.106], [13.889, 1.271, 11.46], [12.067, 12.385, 4.695], [7.06, 6.658, 11.13], [9.422, 3.142, 4.236], [4.256, 2.79, 1.143], [9.49, 8.305, 14.095], [12.952, 5.406, 3.111], [3.824, 13.437, 8.274], [12.041, 10.565, 11.241], [7.635, 14.267, 10.616], [10.739, 0.171, 1.629], [7.507, 0.181, 0.48], [2.95, 9.849, 7.57], [8.441, 10.567, 10.56], [10.713, 6.868, 10.133], [0.441, 1.151, 8.189], [7.177, 8.065, 7.597], [5.908, 6.207, 0.17], [4.965, 0.371, 4.589], [1.957, 5.703, 7.921], [5.957, 4.628, 4.593], [7.177, 12.372, 7.576], [7.88, 4.061, 0.275], [7.122, 11.97, 14.629], [3.329, 0.654, 11.284], [10.779, 10.206, 7.121], [13.235, 7.497, 13.514], [13.13, 4.143, 7.593], [3.465, 7.668, 3.641], [14.635, 14.134, 2.232], [7.758, 1.484, 7.256], [14.695, 11.812, 8.027], [10.544, 14.314, 13.233], [1.289, 1.515, 14.837], [12.248, 9.061, 2.272], [13.213, 1.673, 4.69], [11.262, 14.094, 9.009], [9.213, 6.911, 2.865], [0.593, 10.334, 14.991], [13.813, 8.584, 7.718], [4.569, 7.89, 10.697], [1.323, 14.071, 4.949], [14.408, 5.163, 10.738], [13.991, 12.334, 11.995], [3.986, 8.691, 14.414], [6.592, 9.927, 2.011], [12.626, 3.626, 14.711], [11.568, 11.146, 0.624], [4.547, 11.754, 11.542], [1.304, 5.485, 0.813]]}}, "structure_relaxed_by_dft": {"cubic_cell_side_angstrom": 15.186, "positions_angstrom": {"Ge": [[8.443, 3.712, 8.726], [3.212, 0.11, 6.549], [5.781, 2.431, 5.978], [2.846, 0.917, 2.73], [6.809, 11.628, 5.249], [12.241, 14.423, 11.659], [12.344, 11.841, 8.929], [12.278, 5.27, 12.611], [4.24, 5.274, 9.206], [3.216, 10.367, 1.429], [0.663, 6.67, 12.748], [5.748, 10.186, 13.236], [7.744, 7.964, 0.92], [10.221, 4.621, 1.739], [6.162, 13.554, 12.569], [12.359, 13.255, 2.28], [11.638, 4.832, 5.141], [1.154, 7.224, 3.028], [5.421, 1.004, 9.343], [6.102, 10.303, 8.994], [2.956, 9.849, 5.138], [12.329, 6.577, 7.917], [15.108, 9.32, 2.47], [13.548, 8.268, 10.881], [1.213, 8.189, 8.654], [11.06, 0.974, 4.328], [7.653, 8.842, 12.377], [9.442, 8.985, 8.827], [3.772, 4.729, 3.003]], "Sb": [[1.52, 14.391, 10.08], [14.212, 14.619, 6.86], [6.956, 2.305, 2.124], [13.711, 1.005, 14.488], [9.97, 14.111, 5.784], [8.495, 1.513, 12.114], [15.107, 3.324, 1.955], [1.026, 13.4, 14.932]], "Te": [[1.117, 8.978, 11.2], [3.221, 5.299, 11.711], [6.409, 3.318, 10.555], [10.836, 7.188, 5.837], [15.169, 6.123, 5.098], [4.327, 11.985, 4.451], [3.631, 12.92, 0.548], [1.412, 3.197, 11.479], [0.563, 10.687, 4.574], [1.882, 3.053, 4.165], [5.385, 0.523, 13.879], [8.335, 13.148, 3.704], [7.27, 9.09, 4.734], [3.6, 2.56, 7.509], [10.368, 2.455, 10.244], [14.028, 1.138, 11.703], [12.319, 12.73, 4.856], [7.229, 6.558, 11.305], [9.649, 3.285, 4.275], [4.358, 2.755, 1.14], [9.483, 8.383, 14.171], [13.274, 5.436, 3.075], [3.803, 13.616, 8.477], [12.026, 10.635, 11.3], [7.546, 14.492, 10.541], [10.933, 0.24, 1.826], [7.397, 15.117, 0.591], [2.992, 9.944, 7.771], [8.431, 10.67, 10.639], [10.791, 7.052, 10.061], [0.452, 1.314, 8.505], [7.32, 8.167, 7.556], [5.877, 6.315, 0.077], [5.042, 0.278, 4.593], [1.792, 5.825, 7.891], [6.094, 4.569, 4.569], [7.136, 12.53, 7.617], [7.988, 4.122, 0.167], [7.359, 11.983, 14.306], [3.419, 0.993, 11.396], [10.812, 10.516, 7.202], [13.261, 7.598, 13.636], [12.897, 4.019, 7.258], [3.617, 7.633, 3.841], [14.853, 14.007, 2.192], [7.831, 1.426, 7.284], [14.866, 12.015, 8.3], [10.357, 14.729, 13.409], [1.377, 1.194, 14.916], [12.469, 9.272, 2.685], [13.459, 1.748, 4.96], [11.373, 14.278, 9.184], [9.281, 6.928, 2.729], [0.674, 10.171, 0.138], [13.947, 8.696, 7.829], [4.879, 7.711, 10.375], [1.292, 14.35, 5.096], [14.416, 5.201, 10.886], [13.821, 12.438, 12.364], [4.043, 8.67, 14.508], [6.704, 10.096, 1.966], [12.937, 3.68, 14.831], [11.712, 11.132, 0.856], [4.495, 11.803, 11.534], [1.266, 5.622, 0.894]]}}, "run_times": ["melt and quench on a learned NEP in LAMMPS, and an anneal on PET-MAD-S 1.6, 6 runs (98 to 102 atoms): 860 to 1,334 s each on 4 vCPUs (AMD EPYC, Intel Xeon).", "r²SCAN+rVV10 relaxation in VASP, 5 runs (98 to 102 atoms): 649 to 1,372 s each on 16 vCPUs (AMD EPYC, Intel Xeon).", "r²SCAN response to a field in VASP (98 atoms): 4,376 s on 16 vCPUs (AMD EPYC).", "r²SCAN+rVV10 force constants in VASP (98 atoms): 621 s on 16 vCPUs (Intel Xeon).", "r²SCAN+rVV10 elastic constants in VASP, 5 runs (98 to 102 atoms): 820 to 1,163 s each on 16 vCPUs (AMD EPYC, Intel Xeon).", "HSE06 levels in VASP, 3 runs (98 to 102 atoms): 233 to 368 s each on 16 vCPUs (Intel Xeon).", "r²SCAN optical spectrum in VASP, 3 runs (98 to 102 atoms): 437 to 811 s each on 16 vCPUs (AMD EPYC, Intel Xeon).", "r²SCAN response to a field in VASP, with no result, 2 runs: 121 to 9,859 s each on 16 vCPUs (AMD EPYC)."]}